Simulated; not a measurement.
{"material": "HfAg", "space_group": "P4/nmm (129)", "method": "Plane-wave PAW DFT in our DFT code, on a perfect, fully ordered crystal, which may really be disordered, or stable only at another pressure or temperature. The main method, r²SCAN, relaxed it at 0 K within its space group, and searched its primitive cell for a lower electronic or magnetic state. Its Fermi surface is in r²SCAN, PBEsol, LAK (the meta-GGA of Lebeda, Aschebrock and Kümmel), HSE06 and r²SCAN with spin–orbit coupling, all from that structure and any moments, with no further search. Spin–orbit coupling is left out unless it's named. The interpolated bands were cut into sheets at a row of energies, for a thermal mean at 295 K, and Chambers's formula was summed over the electrons' semiclassical orbits on them, without magnetic breakdown. Except in any section on phonons, the scattering isn't calculated. Every state is assumed to have either the same mean free path λ or the same relaxation time, whose size then cancels from the weak-field Hall coefficient.", "definitions": "The Hall tensor R is that of E = (R B) × J, and is negative for electrons. Its mean is a third of its trace. The Hall density is 1/|eR|, from that mean, and counts the carriers only for a single round pocket. ρλ is the resistivity times an equal path, and its mean is that of the mean conductivity. The Hall mobility is the size of the mean R over the mean resistivity, so in an anisotropic metal it mixes directions. It's left out where the anisotropy is extreme, or puts it above the mobility for every choice of axes. The ballistic conductance is per area of the named plane. x lies along a, y in the plane of a and b, and z at right angles to both.", "tests": "Our tests, as shares of a Hall tensor's largest component (or of 0.5e-10 m³/C, if that is more), for assumed scattering: in the main method, finer meshes and sheets moved about 4,000 metals' tensors at 0 K by a median 0.3%, about one in 100 by over 10%, and the worst by 56%. Our own sum over the triangles stands in for the orbits where the usual sheets failed, where ρλ differs over tenfold between directions, or where the tensors at 0 and 295 K lie very far apart. In PBEsol, VASP with BoltzTraP2 repeated 131 cells of up to 8 atoms within a median 2.5% for equal paths and 5% for equal times, though a tenth were over about 20% off, and the worst 73%. The finer settings moved the mean transverse magnetoresistance at 100 T nm by a median 0.3% of itself and up to 20%, where it's over 0.001%. HSE06's k-mesh is twice as coarse as the others', and neither it nor the phonons' meshes were tested.", "lab_check": "Our Hall coefficients missed their lab check, which was fixed beforehand for equal paths. In 15 nonmagnetic compounds at room temperature, two of them silicides and none an aluminide, the main method's differed from the measured ones by a median 59%, with one sign wrong, and 5 of 14 elements' signs were wrong too. For equal times the compounds' differed by 57%, with no sign wrong. With the phonons' own scattering they differed by 39%, with no sign wrong, in the 14 that gave a value. Most of the measurements are of films or were read off figures, and three doubtful ones were left out. Other studies of three of our worst misses, which we looked for only afterwards, differ from those used by up to tenfold and lie nearer to ours, so these figures may overstate our errors up to twofold.", "series": ["Crystals in P4/nmm with 2 Hf and 2 X in the primitive cell: Hall coefficients"], "doubts": ["Some of these results are doubtful; see the notes after them."], "with_the_phonons'_scattering": {"method": "The linearised Boltzmann equation was solved at 295 K, at each functional's own 0 K lattice and without spin–orbit coupling, with harmonic phonons and their couplings from density-functional perturbation theory. It leaves out thermal expansion, anharmonicity, defects and all other scattering. The mean free path is ρλ over the resistivity, averaged over three axes.", "by_method": {"r²SCAN": {"Hall_coefficient_1e-10_m3_C": {"field along a": 1.11, "field along c": 0.697, "mean": 0.971}, "resistivity_uohm_cm": {"along a": 14.8, "along c": 21.8, "mean": 16.6}, "mean_free_path_nm": 8.34, "Hall_mobility_cm2_V_s": 5.8, "cell_lengths_A": [3.424, 3.424, 6.592]}, "PBEsol": {"Hall_coefficient_1e-10_m3_C": {"field along a": 1.83, "field along c": 0.395, "mean": 1.35}, "resistivity_uohm_cm": {"along a": 13.0, "along c": 17.7, "mean": 14.2}, "mean_free_path_nm": 9.24, "Hall_mobility_cm2_V_s": 9.5, "cell_lengths_A": [3.399, 3.399, 6.521]}, "RPBE": {"Hall_coefficient_1e-10_m3_C": {"field along a": 1.59, "field along c": 0.646, "mean": 1.27}, "resistivity_uohm_cm": {"along a": 16.1, "along c": 22.8, "mean": 17.8}, "mean_free_path_nm": 7.98, "Hall_mobility_cm2_V_s": 7.2, "cell_lengths_A": [3.471, 3.471, 6.745]}}, "the_resistivity's_lab_check": "This method missed its lab check. At room temperature the main method differed from the measured phonon-limited resistivities of 10 compounds by a factor of 1.6 on average (7 too low). Studies of one compound can differ by 70%. It differed from 16 less certain values, most of which include defects' resistance, by a factor of 1.9 on average (15 too low)."}, "Hall_coefficient_at_295_K_for_assumed_scattering_1e-10_m3_C": {"r²SCAN": {"equal_mean_free_paths": {"field along a": 1.71, "field along c": 0.066, "mean": 1.16}, "equal_relaxation_times": {"field along a": -0.106, "field along c": 1.22, "mean": 0.337}}, "PBEsol": {"equal_mean_free_paths": {"field along a": 1.58, "field along c": -0.244, "mean": 0.975}, "equal_relaxation_times": {"field along a": 0.453, "field along c": 0.945, "mean": 0.617}}, "LAK": {"equal_mean_free_paths": {"field along a": 1.69, "field along c": 0.769, "mean": 1.38}, "equal_relaxation_times": {"field along a": -0.879, "field along c": 1.68, "mean": -0.026}}, "HSE06": {"equal_mean_free_paths": {"field along a": 1.23, "field along c": 0.77, "mean": 1.08}, "equal_relaxation_times": {"field along a": -1.08, "field along c": 1.57, "mean": -0.197}}, "r²SCAN with spin–orbit coupling": {"equal_mean_free_paths": {"field along a": 1.77, "field along c": 0.106, "mean": 1.21}, "equal_relaxation_times": {"field along a": -0.324, "field along c": 1.3, "mean": 0.218}}}, "its_mean_for_equal_paths": {"sign": "All 5 methods with a value have it positive, though they share that assumption.", "range_across_methods_1e-10_m3_C": 0.405, "as_percent_of_their_mean_size": 35.0, "equal_times_give_the_opposite_sign_in": ["HSE06"]}, "from_that_mean": {"r²SCAN": {"sign": "as of holes", "Hall_density_1e22_per_cm3": 5.36, "Hall_density_per_atom": 1.04, "Hall_mobility_for_each_nm_of_path_cm2_V_s": 0.844}, "PBEsol": {"sign": "as of holes", "Hall_density_1e22_per_cm3": 6.4, "Hall_density_per_atom": 1.24, "Hall_mobility_for_each_nm_of_path_cm2_V_s": 0.731}, "LAK": {"sign": "as of holes", "Hall_density_1e22_per_cm3": 4.52, "Hall_density_per_atom": 0.874, "Hall_mobility_for_each_nm_of_path_cm2_V_s": 0.945}, "r²SCAN with spin–orbit coupling": {"sign": "as of holes", "Hall_density_1e22_per_cm3": 5.14, "Hall_density_per_atom": 0.993, "Hall_mobility_for_each_nm_of_path_cm2_V_s": 0.868}}, "by_band_in_r²SCAN_for_equal_paths": {"about": "The bands near the Fermi level, upwards in energy, but for those with next to no part. Two that a screw axis sticks together on a face of the zone count as one.", "bands": [{"percent_of_the_conductivity": 100.0, "part_of_the_mean_Hall_coefficient_1e-10_m3_C": 1.16}]}, "magnetoresistance": {"about": "The rise of the resistivity in a field, in % and to no finer than 0.001, for equal paths. It depends only on the field times the path. A mean is over fields and currents along x, y and z. These values have no lab check.", "transverse_mean": {"r²SCAN": {"100 T nm": 0.71, "1000 T nm": 24.0}, "PBEsol": {"100 T nm": 0.53, "1000 T nm": 22.0}, "LAK": {"100 T nm": 0.79, "1000 T nm": 24.0}, "HSE06": {"100 T nm": 0.81, "1000 T nm": 24.0}, "r²SCAN with spin–orbit coupling": {"100 T nm": 0.78, "1000 T nm": 24.0}}, "longitudinal_mean": {"r²SCAN": {"100 T nm": 0.34, "1000 T nm": 11.0}, "PBEsol": {"100 T nm": 0.32, "1000 T nm": 12.0}, "LAK": {"100 T nm": 0.32, "1000 T nm": 8.6}, "HSE06": {"100 T nm": 0.31, "1000 T nm": 8.2}, "r²SCAN with spin–orbit coupling": {"100 T nm": 0.31, "1000 T nm": 9.5}}, "in_r²SCAN_at_100_T_nm": {"field along x": {"current along x": 0.27, "current along y": 0.26, "current along z": 1.6}, "field along y": {"current along x": 0.26, "current along y": 0.27, "current along z": 1.6}, "field along z": {"current along x": 0.23, "current along y": 0.23, "current along z": 0.48}}}, "Fermi_surface": {"r²SCAN": {"rho_lambda_1e-16_ohm_m2": {"along a": 12.1, "along c": 18.9, "mean": 13.8}, "mean_speed_1e5_m_s": 5.46, "ballistic_conductance_1e15_S_m2": {"(001)": 0.425, "(100)": 0.596, "(110)": 0.569, "(101)": 0.572, "(111)": 0.562}}, "PBEsol": {"rho_lambda_1e-16_ohm_m2": {"along a": 11.9, "along c": 17.7, "mean": 13.3}, "mean_speed_1e5_m_s": 5.37, "ballistic_conductance_1e15_S_m2": {"(001)": 0.449, "(100)": 0.613, "(110)": 0.583, "(101)": 0.59, "(111)": 0.578}}, "LAK": {"rho_lambda_1e-16_ohm_m2": {"along a": 12.5, "along c": 22.0, "mean": 14.6}, "mean_speed_1e5_m_s": 5.52, "ballistic_conductance_1e15_S_m2": {"(001)": 0.377, "(100)": 0.573, "(110)": 0.552, "(101)": 0.544, "(111)": 0.538}}, "HSE06": {"rho_lambda_1e-16_ohm_m2": {"along a": 12.7, "along c": 22.7, "mean": 14.9}, "mean_speed_1e5_m_s": 6.23, "ballistic_conductance_1e15_S_m2": {"(001)": 0.367, "(100)": 0.564, "(110)": 0.542, "(101)": 0.536, "(111)": 0.529}}, "r²SCAN with spin–orbit coupling": {"rho_lambda_1e-16_ohm_m2": {"along a": 12.2, "along c": 19.6, "mean": 14.0}, "mean_speed_1e5_m_s": 5.36, "ballistic_conductance_1e15_S_m2": {"(001)": 0.413, "(100)": 0.589, "(110)": 0.566, "(101)": 0.566, "(111)": 0.556}}}, "at_0_K": {"Hall_coefficient_1e-10_m3_C": {"r²SCAN": {"equal_mean_free_paths": {"field along a": 1.68, "field along c": 0.037, "mean": 1.13}, "equal_relaxation_times": {"field along a": 0.115, "field along c": 1.22, "mean": 0.482}}}, "largest_change_of_a_component_with_finer_meshes_and_sheets_in_r²SCAN": {"equal_mean_free_paths": {"1e-10_m3_C": 0.003, "percent_of_the_largest_component": 0.2}, "equal_relaxation_times": {"1e-10_m3_C": 0.002, "percent_of_the_largest_component": 0.2}}}, "copper_calculated_likewise": {"Hall_coefficient_at_295_K_1e-10_m3_C": {"with_the_phonons'_scattering": {"r²SCAN": -0.399, "PBEsol": -0.389, "RPBE": -0.477}, "equal_mean_free_paths": {"r²SCAN": -0.357, "PBEsol": -0.358, "LAK": -0.35, "HSE06": -0.375}, "equal_relaxation_times": {"r²SCAN": -0.452, "PBEsol": -0.453, "LAK": -0.444, "HSE06": -0.472}}, "transverse_magnetoresistance_at_100_T_nm_percent": {"r²SCAN": 0.027, "PBEsol": 0.027, "LAK": 0.027, "HSE06": 0.028}}, "structure_in_r²SCAN": {"conventional_cell": {"lengths_A": [3.4238, 3.4238, 6.5916], "angles_deg": [90.0, 90.0, 90.0]}, "primitive_vectors_A": [[3.4238, 0.0, 0.0], [0.0, 3.4238, 0.0], [0.0, 0.0, 6.5916]], "fractional_sites": [["Hf", 0.5, 0.0, 0.1415], ["Hf", 0.0, 0.5, 0.8585], ["Ag", 0.5, 0.0, 0.6145], ["Ag", 0.0, 0.5, 0.3855]]}, "notes_on_the_results": {"doubts": ["In HSE06 the program warned of a possible lower state, with a gap or unpaired spins, though true metals can get that warning too. None was searched for.", "For a field along at least one axis, the Hall coefficient's sign depends on the scattering."]}, "run_times": ["r²SCAN relaxation of the crystal, with a search for lower electronic states, in our DFT code (4 atoms): 55 s on 32 vCPUs (AMD EPYC).", "r²SCAN Fermi sheets at 295 K, with their orbits in a magnetic field, in our DFT code (4 atoms): 91 s on 16 vCPUs (Intel Xeon).", "r²SCAN Fermi sheets at 0 K, with their orbits in a magnetic field, in our DFT code, 2 runs (4 atoms): 10 to 15 s each on 16 vCPUs (AMD EPYC 9R45).", "PBEsol Fermi sheets at 295 K, with their orbits in a magnetic field, in our DFT code (4 atoms): 106 s on 16 vCPUs (Intel Xeon).", "LAK Fermi sheets at 295 K, with their orbits in a magnetic field, in our DFT code (4 atoms): 35 s on 16 vCPUs (AMD EPYC 9R45).", "HSE06 Fermi sheets at 295 K, with their orbits in a magnetic field, in our DFT code (4 atoms): 62 s on 16 vCPUs (Intel Xeon).", "r²SCAN with spin–orbit coupling Fermi sheets at 295 K, with their orbits in a magnetic field, in our DFT code (4 atoms): 83 s on 16 vCPUs (AMD EPYC).", "r²SCAN phonons and their Hall coefficient, in our DFT code (4 atoms): 744 s on 32 vCPUs (AMD EPYC).", "PBEsol relaxation of the crystal, with a search for lower electronic states, in our DFT code (4 atoms): 47 s on 32 vCPUs (AMD EPYC 9755).", "PBEsol phonons and their Hall coefficient, in our DFT code (4 atoms): 486 s on 32 vCPUs (AMD EPYC).", "RPBE relaxation of the crystal, with a search for lower electronic states, in our DFT code (4 atoms): 58 s on 32 vCPUs (AMD EPYC 9755).", "RPBE phonons and their Hall coefficient, in our DFT code (4 atoms): 410 s on 32 vCPUs (Intel Xeon)."]}